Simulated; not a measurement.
{"formula": "MgMnAu2O6", "space_group": "C2/c", "property": "Mössbauer parameters", "of": {"nucleus": "197Au"}, "method": {"name": "r²SCAN", "program": "dft", "known_error": "Those of linear gold(I) were 11 to 38% too small, and those of square-planar gold(III) up to 1.9 mm/s off, most of all where the measured one is near zero. These runs use the DFT code's usual PAW data, as the ground state did."}, "notes": ["The hyperfine field rests on the calculated magnetic order, leaves out its orbital and dipolar parts, which can be as large, and isn't given as a value. It has hardly been tested at this nucleus, and may be several times off.", "Spin–orbit coupling is left out, which can move the gradients at and beside Au. In our tests it moved some heavy elements' by next to nothing, and Bi's in Bi₂Se₃ by over half.", "The gradients are those of the magnetic state, whose order, uneven filling of the orbitals or slight distortion can give a site a gradient or an asymmetry that the structure's symmetry forbids.", "The remaining notes are on the crystal's structure and ground state.", "In our tests on oxides, the gap in r²SCAN with a U missed measured ones by 0.5 eV on average, and was about as often too wide as too narrow.", "r²SCAN+U can choose the wrong magnetic order, or give one to a crystal that really has none."], "values": {"sites": {"Au": {"isomer_shift_mm_per_s": null, "quadrupole_splitting_mm_per_s": -0.82, "Vzz_1e21_V_per_m2": -7.42, "asymmetry": 0.54, "Vzz_axis": "at 69° to its shortest bond (to O)", "contact_hyperfine_field_T": null}}}, "structure": {"cell": {"a": 10.067, "b": 9.324, "c": 5.038, "beta": 97.16}, "sites": [["Mg", "4e", 0, 0.0781, 0.25], ["Mn", "4e", 0, 0.7344, 0.25], ["Au", "8f", 0.2338, 0.3436, 0.2454], ["O", "8f", 0.1022, 0.3986, 0.9401], ["O", "8f", 0.1052, 0.0966, 0.9257], ["O", "8f", 0.1147, 0.2289, 0.4701]], "relaxed_in": "r²SCAN+U (U = 1.7 eV on Mn)", "starting_structure": "a calculated one from the Alexandria database"}, "ground_state": {"method": "r²SCAN+U", "program": "dft", "energy_above_hull_meV_per_atom": 166, "magnetic_order": "antiferromagnetic"}, "notes_on_the_results": {"notes": ["The parameters are for atoms at rest. Velocities are for the γ ray of 77.3 keV. They are calculated without the U, on the structure and in the magnetic order that r²SCAN+U gave. The splitting has the sign of eQVzz, for the ground level's tabulated quadrupole moment Q of +547 mb (Stone, IAEA, INDC(NDS)-0833, 2021).", "At Au the isomer shift comes out as +0.19 mm/s.", "At Au the calculation gives a contact hyperfine field of size 12.5 to 13.2 T.", "By Löwdin's projections in the DFT code, Au's d orbitals hold 9.02 electrons, and dxy + dx²−y² − (dxz + dyz)/2 − dz² is −0.56, with z along the axis of Vzz. These counts move charge from anions to cations, so they compare only between sites with like neighbours, and to about 0.03 electron. A positive imbalance makes Vzz more positive, but uneven p orbitals, which aren't counted, often outweigh it.", "The isomer shift is against a source in Pt, from the density at the nucleus by a straight line that is fitted to the measured shifts of 12 sites. It misses those by nearly a fifth of their range, so the shift isn't given as a value."]}, "run_times": {"this_property": ["r²SCAN single point with electric field gradients (40 atoms, 96 k-points, spin-polarised): 4.9 min on 16 vCPUs (Intel Xeon).", "r²SCAN single point, 2 runs (40 atoms, spin-polarised): 14 s (24 k-points) and 44 s (96 k-points) on 16 vCPUs (AMD EPYC).", "r²SCAN single point (40 atoms, 96 k-points, spin-polarised): 2.0 min on 16 vCPUs (AMD EPYC).", "Together these used 2.1 vCPU-hours."]}}